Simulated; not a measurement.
{"formula": "C16H30Cl4N4O2U", "space_group": "P-1", "property": "Bader charges", "method": {"name": "r²SCAN+rVV10, with Bader's analysis of the density", "program": "our DFT code", "known_error": "In our tests on over 100 crystals, our DFT code's and VASP's mean charges of an element differed by 0.01 e in the median, and by about 0.3 e at most, in perchlorates, where our DFT code's match a calculation with all the electrons."}, "notes": ["Sites are numbered by element in the order of the structure's list, and are given only where an element's atoms differ by 0.05 e or more.", "A Bader charge is not an oxidation state: in a salt it's usually smaller, and in an alloy it also counts how the atoms share the space.", "Our own script averages the atoms' charges, and gives any maximum of the density on a bond between two like atoms of a non-metal or metalloid to those atoms.", "The values leave out spin–orbit coupling.", "The remaining notes are on the crystal's structure and ground state.", "In a crystal of molecules, the gap in r²SCAN+rVV10 was typically 35 to 45% narrower than by G₀W₀ in our tests.", "With spin–orbit coupling a gap in r²SCAN+rVV10 is usually too narrow, so it needn't be nearer the real one than the gap without."], "values": {"mean_charges_e": {"N": -1.34, "H": 0.06, "U": 2.87, "C": 0.32, "O": -0.94, "Cl": -0.68}, "charges_of_unlike_sites_e": {"H1": 0.07, "H2": 0.0, "H3": 0.07, "H4": 0.09, "H5": 0.16, "H6": 0.16, "H7": 0.19, "H8": 0.0, "H9": 0.08, "H10": 0.0, "H11": 0.02, "H12": 0.08, "H13": 0.01, "H14": 0.02, "H15": 0.0, "C1": 0.32, "C2": 0.39, "C3": 0.4, "C4": 1.1, "C5": -0.01, "C6": 0.31, "C7": 0.03, "C8": 0.03}, "mean_basin_volumes_Å3": {"N": 11.3, "H": 6.4, "U": 16.0, "C": 9.5, "O": 16.9, "Cl": 32.6}}, "structure": {"cell": {"a": 8.848, "b": 8.781, "c": 8.891, "alpha": 75.56, "beta": 68.03, "gamma": 64.43}, "sites": [["N", "2i", 0.224, 0.291, 0.2103], ["N", "2i", 0.2583, 0.078, 0.3964], ["H", "2i", 0.1477, 0.3508, 0.003], ["H", "2i", 0.158, 0.5301, 0.7511], ["H", "2i", 0.145, 0.5234, 0.0758], ["H", "2i", 0.1674, 0.9069, 0.5781], ["H", "2i", 0.1927, 0.4799, 0.3441], ["H", "2i", 0.2351, 0.2038, 0.5855], ["H", "2i", 0.2665, 0.0459, 0.1609], ["H", "2i", 0.3169, 0.5622, 0.5691], ["H", "2i", 0.3203, 0.8226, 0.3925], ["H", "2i", 0.3394, 0.3537, 0.6613], ["H", "2i", 0.3547, 0.6198, 0.8163], ["H", "2i", 0.3931, 0.8689, 0.5325], ["H", "2i", 0.4688, 0.2348, 0.9051], ["H", "2i", 0.481, 0.3779, 1.0024], ["H", "2i", 0.4581, 0.5377, 0.292], ["U", "1a", 0, 0, 0], ["C", "2i", 0.2193, 0.3907, 0.052], ["C", "2i", 0.2156, 0.3489, 0.3446], ["C", "2i", 0.2367, 0.215, 0.4617], ["C", "2i", 0.2514, 0.1263, 0.2438], ["C", "2i", 0.2988, 0.4838, 0.6859], ["C", "2i", 0.2869, 0.9075, 0.4802], ["C", "2i", 0.4049, 0.4908, 0.7836], ["C", "2i", 0.4045, 0.3654, 0.9373], ["O", "2i", 0.0469, 0.826, 0.8987], ["Cl", "2i", 0.1259, 0.7886, 0.2353], ["Cl", "2i", 0.32, 0.0073, 0.8404]], "relaxed_in": "r²SCAN+rVV10", "starting_structure": "a measured one from the Crystallography Open Database"}, "ground_state": {"method": "r²SCAN+rVV10", "program": "our DFT code", "energy_above_hull_meV_per_atom": 153, "magnetic_order": "none"}, "run_times": {"this_property": ["Our DFT code, r²SCAN+rVV10 single point with Bader charges (57 atoms, 80 k-points): 41 s on 16 vCPUs (AMD EPYC)."]}}